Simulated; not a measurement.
{"material": "amorphous Zn₀.₈Si₀.₂O₁.₂ on GaN", "family": "amorphous insulators on GaN and silicon carbide", "design": {"channel": "GaN", "host": "Zn", "guest": "Si", "share": 0.2, "nitrogen": 0}, "what": "one cell of amorphous Zn₀.₈Si₀.₂O₁.₂", "formula": "Zn48O72Si12", "method": "Quenched from the melt with the learned potential PET-MAD, which also gave the vibrations, and relaxed with its cell in r²SCAN (our DFT code). The gap with vibrations is from one snapshot, so its difference from the gap at rest is noisy. A gap is at Γ. It passes over one filled level for every 20 anions, and up to as many empty ones that are spread over fewer than ten atoms. The optical permittivity is from r²SCAN in VASP.", "check_against_measurements": {"summary": "Barriers for holes were compared with 18 photoemission values from three groups, mostly of simple oxides on GaN. A change of insulator within one group's values was 0.63 eV off, against 1.03 eV for predicting no change, but among the metal oxides alone it was hardly better than predicting no change. Barriers for electrons failed the same check (1.6 eV off, no better than no change), and oxynitrides, the interface's own dipole and the other properties are unchecked.", "properties": {"barrier for holes": {"bar": "missed, with an error in a change of 0.63 eV, where 0.5 was allowed and predicting no change gives 1.03", "least_change_taken_as_resolved": "0.65 eV"}}, "failed": {"barrier for electrons": "an error in a change of 1.63 eV, against a bar of 0.50 and 1.60 for predicting no change"}}, "known_limit": "Against 12 measured cases on GaN and SiC, ten of this method's conduction edges were within about 0.8 eV, as often high as low. MgO's was about 3 eV too low, and that of an oxide of Al and Ti 1.5 eV too high. So a change in the barrier for electrons between insulators was no better than predicting none.", "caveats": ["By our own rule, a cell is partly crystallised if its cations' strongest Bragg peak is over half a perfect crystal's. Glassy ones have 0.15 to 0.4 of it, and some lie between.", "The hybrid's gaps of these glasses can miss those of real films by about 2 eV either way. Silica's is 9.9 eV against a measured 8.9 (Afanas'ev and Stesmans, 2000), and MgO's barriers on GaN are 2.3 eV for holes and 0.1 for electrons, against a measured 1.2 and 2.8 (Supardan and colleagues, 2019)."], "quench_ps": 15.9, "partly_crystallised": false, "density_g_cm3": 4.539, "optical_permittivity_zz": 3.309, "gap_ev": {"r2scan": 2.13, "hse06": 3.402, "dielectric_dependent_pbe0": 4.663, "dielectric_dependent_pbe0_with_vibrations": 4.529}, "cations": {"Si": {"anions_around": 4.0, "median_bond_angstrom": 1.635}, "Zn": {"anions_around": 3.958, "median_bond_angstrom": 1.972}}, "largest_force_left_ev_angstrom": 0.033, "structure_from_learned_potential": {"lattice_angstrom": [[11.935, 0.0, 0.0], [0.0, 11.935, 0.0], [0.0, 0.0, 11.935]], "sites_fractional": [["O", 0.2464, 0.7752, 0.327], ["O", 0.1958, 0.609, 0.502], ["O", 0.9109, 0.4881, 0.1982], ["Si", 0.1322, 0.237, 0.522], ["Zn", 0.4296, 0.469, 0.7547], ["Zn", 0.0876, 0.0334, 0.1857], ["O", 0.3459, 0.86, 0.141], ["O", 0.338, 0.509, 0.6302], ["Zn", 0.3733, 0.7735, 0.4325], ["O", 0.722, 0.4936, 0.8415], ["Si", 0.9404, 0.3622, 0.1564], ["Zn", 0.8971, 0.6544, 0.6843], ["O", 0.4407, 0.1949, 0.576], ["Si", 0.5684, 0.9292, 0.3957], ["Zn", 0.621, 0.0191, 0.721], ["O", 0.0659, 0.373, 0.7827], ["Zn", 0.6584, 0.2808, 0.5882], ["Zn", 0.6654, 0.3067, 0.1324], ["O", 0.9864, 0.6995, 0.3472], ["Si", 0.8707, 0.9706, 0.0712], ["Zn", 0.1656, 0.4801, 0.1171], ["Zn", 0.4045, 0.0323, 0.5643], ["O", 0.3671, 0.199, 0.0288], ["Zn", 0.1153, 0.9836, 0.4221], ["O", 0.4418, 0.9254, 0.4491], ["O", 0.1141, 0.761, 0.9282], ["Si", 0.2401, 0.1474, 0.0164], ["O", 0.3847, 0.2234, 0.3139], ["O", 0.9556, 0.8043, 0.7079], ["O", 0.9902, 0.5419, 0.6351], ["O", 0.2247, 0.3316, 0.4947], ["O", 0.7469, 0.0298, 0.0544], ["O", 0.1656, 0.2107, 0.9218], ["O", 0.9949, 0.0194, 0.7149], ["O", 0.6219, 0.5382, 0.4426], ["Zn", 0.1623, 0.021, 0.6756], ["O", 0.3817, 0.7874, 0.8799], ["Zn", 0.3899, 0.2996, 0.453], ["Zn", 0.2336, 0.4706, 0.4218], ["Zn", 0.3936, 0.8445, 0.7199], ["Zn", 0.1297, 0.8982, 0.9964], ["O", 0.7202, 0.1389, 0.644], ["Si", 0.6785, 0.4321, 0.3812], ["Zn", 0.7818, 0.067, 0.5094], ["O", 0.4541, 0.6317, 0.0703], ["O", 0.789, 0.3679, 0.6511], ["O", 0.7425, 0.6131, 0.0325], ["O", 0.857, 0.8604, 0.1496], ["O", 0.8289, 0.3101, 0.0924], ["Zn", 0.8862, 0.0289, 0.8315], ["O", 0.4629, 0.6863, 0.3146], ["Zn", 0.1996, 0.2733, 0.7709], ["Zn", 0.9525, 0.3902, 0.645], ["O", 0.8903, 0.1986, 0.8729], ["Zn", 0.6079, 0.3888, 0.8794], ["Zn", 0.8098, 0.2337, 0.7426], ["O", 0.1838, 0.1549, 0.1414], ["O", 0.3554, 0.3038, 0.7629], ["Zn", 0.4277, 0.2681, 0.1689], ["O", 0.0874, 0.912, 0.5585], ["O", 0.5132, 0.0069, 0.9962], ["Zn", 0.4855, 0.7824, 0.1806], ["O", 0.2065, 0.6421, 0.7362], ["O", 0.5845, 0.1831, 0.1966], ["Zn", 0.7045, 0.5094, 0.6704], ["O", 0.3111, 0.9755, 0.6776], ["O", 0.5502, 0.5657, 0.6736], ["O", 0.1397, 0.1458, 0.4219], ["Zn", 0.884, 0.5815, 0.337], ["Zn", 0.5836, 0.0279, 0.1424], ["O", 0.2117, 0.5309, 0.2639], ["O", 0.4993, 0.126, 0.7778], ["Zn", 0.1033, 0.5231, 0.7463], ["Zn", 0.6013, 0.7223, 0.6993], ["O", 0.6498, 0.7046, 0.8573], ["Zn", 0.6499, 0.9218, 0.946], ["O", 0.1632, 0.1802, 0.6417], ["Zn", 0.4996, 0.1575, 0.9393], ["O", 0.6033, 0.8135, 0.0618], ["Zn", 0.9015, 0.3095, 0.407], ["O", 0.8701, 0.6545, 0.8545], ["Zn", 0.7344, 0.7532, 0.1318], ["Zn", 0.0227, 0.2944, 0.9236], ["Zn", 0.7548, 0.807, 0.5477], ["O", 0.0448, 0.3783, 0.0663], ["O", 0.7494, 0.6595, 0.2643], ["O", 0.6561, 0.4255, 0.2449], ["O", 0.9398, 0.931, 0.9575], ["Zn", 0.1379, 0.658, 0.3521], ["O", 0.2418, 0.0135, 0.9782], ["O", 0.1231, 0.8687, 0.1605], ["O", 0.748, 0.6708, 0.6245], ["Si", 0.2709, 0.6267, 0.6147], ["Zn", 0.3773, 0.9185, 0.9852], ["O", 0.5629, 0.9215, 0.2603], ["Zn", 0.2496, 0.1512, 0.2972], ["Zn", 0.9113, 0.1233, 0.2765], ["O", 0.8071, 0.1718, 0.3874], ["O", 0.8134, 0.4453, 0.4059], ["Zn", 0.9642, 0.8332, 0.2701], ["Zn", 0.5188, 0.7181, 0.9499], ["O", 0.9738, 0.2815, 0.2612], ["Zn", 0.9678, 0.7804, 0.873], ["O", 0.628, 0.043, 0.44], ["O", 0.4658, 0.4717, 0.9143], ["O", 0.4061, 0.4304, 0.1348], ["O", 0.0049, 0.2894, 0.5288], ["O", 0.7337, 0.9848, 0.8293], ["O", 0.9911, 0.9854, 0.3186], ["O", 0.3565, 0.7319, 0.5918], ["O", 0.5582, 0.3309, 0.7135], ["Zn", 0.7795, 0.1836, 0.9916], ["Si", 0.9721, 0.9129, 0.6308], ["Si", 0.3985, 0.5154, 0.0264], ["O", 0.4011, 0.4591, 0.4085], ["Zn", 0.4802, 0.5305, 0.5303], ["O", 0.8574, 0.9291, 0.5538], ["O", 0.5523, 0.8751, 0.6861], ["Zn", 0.621, 0.6775, 0.3582], ["O", 0.6244, 0.3176, 0.436], ["O", 0.6404, 0.8201, 0.4385], ["O", 0.2366, 0.9861, 0.3024], ["O", 0.2649, 0.5393, 0.9945], ["O", 0.9422, 0.0757, 0.1194], ["Si", 0.4573, 0.2347, 0.7079], ["Si", 0.2441, 0.8701, 0.23], ["O", 0.6286, 0.2606, 0.9729], ["Zn", 0.3926, 0.5408, 0.2654], ["Si", 0.7477, 0.6158, 0.8974], ["Zn", 0.7553, 0.5255, 0.1612], ["Zn", 0.639, 0.1775, 0.3474], ["Zn", 0.2489, 0.6847, 0.8962]]}, "structure_after_r2scan": {"lattice_angstrom": [[11.911, -0.052, -0.01], [-0.052, 11.951, 0.014], [-0.01, 0.014, 11.892]], "sites_fractional": [["O", 0.2457, 0.7746, 0.3255], ["O", 0.1947, 0.608, 0.5017], ["O", 0.9122, 0.4895, 0.1989], ["Si", 0.132, 0.2367, 0.5214], ["Zn", 0.428, 0.4688, 0.7559], ["Zn", 0.0872, 0.0344, 0.1876], ["O", 0.3445, 0.8605, 0.1399], ["O", 0.3357, 0.5092, 0.6325], ["Zn", 0.3719, 0.7734, 0.4324], ["O", 0.7213, 0.4943, 0.8411], ["Si", 0.9412, 0.3639, 0.1571], ["Zn", 0.8969, 0.6555, 0.6826], ["O", 0.4405, 0.1947, 0.5754], ["Si", 0.5676, 0.9293, 0.3969], ["Zn", 0.623, 0.0178, 0.7201], ["O", 0.0664, 0.3731, 0.7828], ["Zn", 0.6602, 0.2803, 0.5874], ["Zn", 0.6657, 0.3067, 0.1322], ["O", 0.9853, 0.701, 0.3504], ["Si", 0.8712, 0.9715, 0.0716], ["Zn", 0.1672, 0.4792, 0.1171], ["Zn", 0.4059, 0.0327, 0.5639], ["O", 0.3687, 0.1975, 0.0285], ["Zn", 0.1154, 0.9832, 0.4225], ["O", 0.4409, 0.9243, 0.45], ["O", 0.1144, 0.7611, 0.9304], ["Si", 0.2407, 0.1472, 0.0164], ["O", 0.3894, 0.2207, 0.3156], ["O", 0.9555, 0.8048, 0.7078], ["O", 0.9895, 0.5426, 0.636], ["O", 0.2257, 0.3308, 0.4941], ["O", 0.7476, 0.0298, 0.0525], ["O", 0.1661, 0.2116, 0.9227], ["O", 0.9974, 0.0191, 0.7151], ["O", 0.6212, 0.5377, 0.4427], ["Zn", 0.1648, 0.0217, 0.6771], ["O", 0.3827, 0.7875, 0.8801], ["Zn", 0.3924, 0.3008, 0.453], ["Zn", 0.2329, 0.4696, 0.4218], ["Zn", 0.3937, 0.8441, 0.7195], ["Zn", 0.1265, 0.9006, 0.9954], ["O", 0.7221, 0.1394, 0.6446], ["Si", 0.6765, 0.432, 0.3809], ["Zn", 0.7827, 0.0679, 0.5091], ["O", 0.4544, 0.6294, 0.0708], ["O", 0.7901, 0.3679, 0.6519], ["O", 0.742, 0.6142, 0.0326], ["O", 0.8556, 0.8621, 0.151], ["O", 0.8289, 0.3113, 0.0934], ["Zn", 0.8878, 0.0283, 0.8312], ["O", 0.4617, 0.6861, 0.3145], ["Zn", 0.1997, 0.2737, 0.7708], ["Zn", 0.9542, 0.3901, 0.644], ["O", 0.8912, 0.197, 0.8733], ["Zn", 0.6079, 0.3875, 0.8765], ["Zn", 0.811, 0.2347, 0.7435], ["O", 0.1855, 0.1541, 0.1421], ["O", 0.3566, 0.3021, 0.7634], ["Zn", 0.4278, 0.2671, 0.1691], ["O", 0.0895, 0.9109, 0.5588], ["O", 0.5145, 0.006, 0.9938], ["Zn", 0.4835, 0.7827, 0.1807], ["O", 0.2049, 0.6438, 0.7363], ["O", 0.5851, 0.182, 0.195], ["Zn", 0.7051, 0.5098, 0.669], ["O", 0.313, 0.976, 0.6788], ["O", 0.55, 0.5649, 0.6738], ["O", 0.1393, 0.1455, 0.4212], ["Zn", 0.8823, 0.5828, 0.3382], ["Zn", 0.5831, 0.027, 0.1413], ["O", 0.2102, 0.5307, 0.2646], ["O", 0.5017, 0.1256, 0.7768], ["Zn", 0.1012, 0.5247, 0.7493], ["Zn", 0.6016, 0.7219, 0.6979], ["O", 0.6496, 0.7046, 0.8569], ["Zn", 0.6507, 0.9212, 0.9453], ["O", 0.1628, 0.18, 0.6416], ["Zn", 0.5004, 0.1571, 0.9385], ["O", 0.6022, 0.8134, 0.0624], ["Zn", 0.8999, 0.3106, 0.4066], ["O", 0.8699, 0.6545, 0.8537], ["Zn", 0.7338, 0.7534, 0.1319], ["Zn", 0.0236, 0.2943, 0.9244], ["Zn", 0.7554, 0.809, 0.547], ["O", 0.0452, 0.3791, 0.0664], ["O", 0.7487, 0.6591, 0.2644], ["O", 0.6547, 0.4256, 0.2439], ["O", 0.9423, 0.9313, 0.959], ["Zn", 0.1361, 0.6575, 0.3514], ["O", 0.2412, 0.0142, 0.9765], ["O", 0.1212, 0.8699, 0.1609], ["O", 0.7478, 0.6712, 0.6215], ["Si", 0.2694, 0.6266, 0.6151], ["Zn", 0.3765, 0.9199, 0.984], ["O", 0.5608, 0.923, 0.261], ["Zn", 0.252, 0.151, 0.2987], ["Zn", 0.9111, 0.1246, 0.2768], ["O", 0.8053, 0.1725, 0.386], ["O", 0.8117, 0.4454, 0.4061], ["Zn", 0.9646, 0.8336, 0.2707], ["Zn", 0.5189, 0.7173, 0.9504], ["O", 0.9746, 0.2829, 0.2619], ["Zn", 0.9686, 0.7791, 0.873], ["O", 0.6268, 0.0431, 0.4425], ["O", 0.4657, 0.4693, 0.915], ["O", 0.4008, 0.4288, 0.1352], ["O", 0.0049, 0.2888, 0.528], ["O", 0.7365, 0.9776, 0.8261], ["O", 0.9901, 0.9864, 0.3194], ["O", 0.3566, 0.7309, 0.5917], ["O", 0.5594, 0.3307, 0.7124], ["Zn", 0.7805, 0.1843, 0.9925], ["Si", 0.9736, 0.9134, 0.6303], ["Si", 0.3975, 0.5136, 0.026], ["O", 0.4005, 0.4598, 0.4092], ["Zn", 0.4792, 0.5303, 0.5313], ["O", 0.8592, 0.9309, 0.553], ["O", 0.5527, 0.8743, 0.6844], ["Zn", 0.6199, 0.6773, 0.3582], ["O", 0.6221, 0.3173, 0.4358], ["O", 0.6401, 0.8205, 0.4381], ["O", 0.2371, 0.9858, 0.3028], ["O", 0.2647, 0.5392, 0.9924], ["O", 0.9425, 0.0772, 0.12], ["Si", 0.4582, 0.2341, 0.7074], ["Si", 0.243, 0.8705, 0.2295], ["O", 0.6303, 0.2608, 0.9722], ["Zn", 0.3911, 0.5415, 0.2656], ["Si", 0.7469, 0.6162, 0.8972], ["Zn", 0.7563, 0.5256, 0.1607], ["Zn", 0.6348, 0.1767, 0.3479], ["Zn", 0.2488, 0.6859, 0.8969]]}, "run_times": ["r²SCAN and HSE06 on the channel's crystal in our DFT code (4 atoms): 11 s on 16 vCPUs (Intel Xeon).", "melt, quench and vibrations of the glass with PET-MAD, 6 runs (132 atoms): 2,754 to 3,947 s each on 4 vCPUs (AMD EPYC).", "r²SCAN relaxation of the glass in our DFT code, 6 runs (132 atoms): 155 to 936 s each on 16 vCPUs (AMD EPYC, Intel Xeon).", "levels of the glass in our DFT code, once with HSE06 and twice with dielectric-dependent PBE0, 6 runs (132 atoms): 481 to 1,036 s each on 16 vCPUs (AMD EPYC, Intel Xeon).", "melt and quench of the insulator on the channel with PET-MAD, 10 runs (320 atoms): 1,332 to 3,681 s each on 16 vCPUs (AMD EPYC).", "r²SCAN relaxation of the stack in our DFT code, 10 runs (410 atoms): 461 to 967 s each on 16 vCPUs (AMD EPYC, Intel Xeon)."]}